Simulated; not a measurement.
{"formula": "MgPt2Al", "space_group": "Fm-3m", "property": "plasma frequency and Fermi velocity", "method": {"name": "r²SCAN", "program": "The DFT code and BoltzTraP2 26.3.1", "known_error": "In our tests on 28 metals, its plasma frequencies missed the measured ones by 13% in the median and were mostly too high, most of all in the magnets Fe and FeSn, at 1.7 and 2.6 times the measured."}, "notes": ["BoltzTraP2 interpolated the bands from 120 irreducible k-points. The sums over the Fermi surface are at 300 K, without spin–orbit coupling. The plasma frequency is Drude's, unscreened. All electrons are taken to have one mean free path λ, which isn't calculated. Correlations that make electrons heavier are left out."], "structure": {"cell": {"a": 6.189}, "sites": [["Mg", "4a", 0, 0, 0], ["Pt", "8c", 0.25, 0.25, 0.25], ["Al", "4b", 0.5, 0.5, 0.5]], "relaxed_in": "r²SCAN", "starting_structure": "a calculated one from the Alexandria database"}, "values": {"plasma_frequency_eV": 7.98, "rms_fermi_velocity_1e5_m_per_s": 9.94, "resistivity_times_mean_free_path_1e-16_ohm_m2": 7.88}, "ground_state": {"method": "r²SCAN", "program": "dft", "energy_above_hull_meV_per_atom": 54, "magnetic_order": "none"}, "notes_on_the_results": {"notes": ["On their own k-mesh, these sums have 0.37 states per eV and atom at the Fermi level.", "The remaining notes are on the crystal's structure and ground state.", "The crystal lies 54 meV per atom above another structure of this formula, one from Alexandria in space group P4/mmm."]}, "run_times": {"this_property": ["r²SCAN single point with band energies, 3 runs (4 atoms, 9×9×9 k-mesh): from 5 s (bands at 56 k-points) to 12 s (bands at 120 k-points) on 4 vCPUs (Intel Xeon), summing to 28 s.", "BoltzTraP2, band interpolation and Boltzmann transport, 2 runs (4 atoms, 3 bands): 8 s (120 irreducible k-points) and 10 s (56 irreducible k-points) on 4 vCPUs (AMD EPYC).", "Together these used 3.1 vCPU-minutes."]}}